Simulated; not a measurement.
{"material": "amorphous Pr₀.₆Sc₀.₄O₁.₅ on 4H-SiC", "family": "amorphous insulators on GaN and silicon carbide", "design": {"channel": "4H-SiC", "host": "Pr", "guest": "Sc", "share": 0.4, "nitrogen": 0}, "what": "one cell of amorphous Pr₀.₆Sc₀.₄O₁.₅", "formula": "Pr24Sc16O60", "method": "Quenched from the melt with the learned potential PET-MAD, which also gave the vibrations, and relaxed with its cell in r²SCAN (our DFT code). The gap with vibrations is from one snapshot, so its difference from the gap at rest is noisy. A gap is at Γ. It passes over one filled level for every 20 anions, and up to as many empty ones that are spread over fewer than ten atoms. The optical permittivity is from r²SCAN in VASP.", "check_against_measurements": {"summary": "Barriers for holes were compared with 18 photoemission values from three groups, mostly of simple oxides on GaN. A change of insulator within one group's values was 0.63 eV off, against 1.03 eV for predicting no change, but among the metal oxides alone it was hardly better than predicting no change. Barriers for electrons failed the same check (1.6 eV off, no better than no change), and oxynitrides, the interface's own dipole and the other properties are unchecked.", "properties": {"barrier for holes": {"bar": "missed, with an error in a change of 0.63 eV, where 0.5 was allowed and predicting no change gives 1.03", "least_change_taken_as_resolved": "0.65 eV"}}, "failed": {"barrier for electrons": "an error in a change of 1.63 eV, against a bar of 0.50 and 1.60 for predicting no change"}}, "known_limit": "Against 12 measured cases on GaN and SiC, ten of this method's conduction edges were within about 0.8 eV, as often high as low. MgO's was about 3 eV too low, and that of an oxide of Al and Ti 1.5 eV too high. So a change in the barrier for electrons between insulators was no better than predicting none. Where our DFT code holds a lanthanide's 4f shell in the core, it uses pslibrary's PAW files with an added f projector. That projector was set by agreement with VASP, so a repeat in VASP isn't wholly independent.", "caveats": ["The learned potential treated Pr as La. DFT has Pr with its 4f shell in the core, so the edges leave out any 4f levels.", "By our own rule, a cell is partly crystallised if its cations' strongest Bragg peak is over half a perfect crystal's. Glassy ones have 0.15 to 0.4 of it, and some lie between.", "The hybrid's gaps of these glasses can miss those of real films by about 2 eV either way. Silica's is 9.9 eV against a measured 8.9 (Afanas'ev and Stesmans, 2000), and MgO's barriers on GaN are 2.3 eV for holes and 0.1 for electrons, against a measured 1.2 and 2.8 (Supardan and colleagues, 2019)."], "quench_ps": 13.8, "partly_crystallised": false, "density_g_cm3": 5.573, "optical_permittivity_zz": 4.225, "gap_ev": {"r2scan": 4.183, "hse06": 5.159, "dielectric_dependent_pbe0": 5.779, "dielectric_dependent_pbe0_with_vibrations": 5.556}, "cations": {"Pr": {"anions_around": 6.583, "median_bond_angstrom": 2.449}, "Sc": {"anions_around": 5.625, "median_bond_angstrom": 2.094}}, "largest_force_left_ev_angstrom": 0.027, "structure_from_learned_potential": {"lattice_angstrom": [[11.525, 0.0, 0.0], [0.0, 11.525, 0.0], [0.0, 0.0, 11.525]], "sites_fractional": [["O", 0.5566, 0.4579, 0.0291], ["Pr", 0.6059, 0.2588, 0.103], ["Pr", 0.9115, 0.797, 0.0869], ["O", 0.6417, 0.1837, 0.5315], ["Pr", 0.0587, 0.3345, 0.4255], ["O", 0.982, 0.4485, 0.7509], ["Sc", 0.8591, 0.3874, 0.6434], ["Pr", 0.1049, 0.5852, 0.6438], ["O", 0.8341, 0.3866, 0.9396], ["Sc", 0.6977, 0.8694, 0.4319], ["Pr", 0.5751, 0.2757, 0.7123], ["O", 0.3156, 0.1957, 0.3363], ["O", 0.2836, 0.8649, 0.9448], ["O", 0.2286, 0.4984, 0.787], ["O", 0.5014, 0.9595, 0.9978], ["Pr", 0.6395, 0.6039, 0.9075], ["O", 0.7852, 0.6247, 0.7519], ["O", 0.0031, 0.1658, 0.8519], ["Pr", 0.4671, 0.8869, 0.6465], ["O", 0.5936, 0.754, 0.3256], ["O", 0.7219, 0.5464, 0.3755], ["Pr", 0.6561, 0.62, 0.5756], ["O", 0.8498, 0.7493, 0.4826], ["O", 0.5017, 0.0578, 0.7518], ["O", 0.8226, 0.9995, 0.4569], ["O", 0.285, 0.8679, 0.2406], ["O", 0.6587, 0.1818, 0.9154], ["O", 0.3724, 0.6279, 0.9063], ["O", 0.4676, 0.6773, 0.5828], ["Pr", 0.6112, 0.9019, 0.1639], ["Sc", 0.0399, 0.0922, 0.0132], ["Sc", 0.9465, 0.8631, 0.3683], ["O", 0.3358, 0.2823, 0.8227], ["O", 0.0486, 0.8706, 0.6791], ["O", 0.7816, 0.2941, 0.2258], ["O", 0.1633, 0.7031, 0.4582], ["Sc", 0.919, 0.5571, 0.8808], ["O", 0.5366, 0.9397, 0.4464], ["Pr", 0.3992, 0.779, 0.3842], ["Sc", 0.791, 0.1181, 0.5835], ["O", 0.5402, 0.3657, 0.2955], ["O", 0.7867, 0.2462, 0.722], ["O", 0.8173, 0.6323, 0.005], ["Sc", 0.4059, 0.4205, 0.9341], ["Pr", 0.5732, 0.5751, 0.2161], ["O", 0.2064, 0.0161, 0.7761], ["Sc", 0.8887, 0.5964, 0.3855], ["Pr", 0.183, 0.0361, 0.3218], ["Pr", 0.3557, 0.0832, 0.9096], ["O", 0.9463, 0.4994, 0.5237], ["Pr", 0.8532, 0.0964, 0.2538], ["Sc", 0.1923, 0.5961, 0.9538], ["O", 0.9806, 0.4796, 0.2905], ["Pr", 0.3761, 0.4207, 0.4081], ["O", 0.0492, 0.915, 0.9674], ["O", 0.669, 0.8309, 0.6061], ["Sc", 0.1757, 0.8443, 0.5545], ["Sc", 0.3726, 0.6026, 0.7218], ["O", 0.9714, 0.7134, 0.2792], ["O", 0.8314, 0.0094, 0.721], ["O", 0.1441, 0.2706, 0.6239], ["O", 0.7516, 0.8989, 0.0204], ["Sc", 0.1495, 0.847, 0.8254], ["Pr", 0.9354, 0.376, 0.1212], ["O", 0.2864, 0.4989, 0.5771], ["O", 0.0212, 0.9476, 0.2139], ["Pr", 0.7109, 0.3451, 0.4034], ["O", 0.3906, 0.5951, 0.2989], ["Pr", 0.1568, 0.616, 0.2653], ["Pr", 0.661, 0.982, 0.865], ["Sc", 0.8297, 0.2233, 0.8912], ["Pr", 0.858, 0.8139, 0.6841], ["Pr", 0.4888, 0.1268, 0.4091], ["Pr", 0.1172, 0.3417, 0.8659], ["O", 0.8788, 0.1466, 0.0546], ["O", 0.0357, 0.1952, 0.2902], ["O", 0.7938, 0.8853, 0.2665], ["O", 0.8845, 0.2556, 0.5143], ["Pr", 0.256, 0.2799, 0.1549], ["O", 0.4949, 0.4747, 0.7723], ["O", 0.4169, 0.2527, 0.0361], ["Sc", 0.4385, 0.7865, 0.9553], ["O", 0.2663, 0.4501, 0.0298], ["O", 0.5457, 0.7866, 0.8201], ["O", 0.5528, 0.7179, 0.0708], ["O", 0.1487, 0.7079, 0.0856], ["Pr", 0.0574, 0.0833, 0.6764], ["O", 0.4251, 0.2862, 0.5652], ["O", 0.0894, 0.2639, 0.0469], ["O", 0.3099, 0.9358, 0.5008], ["O", 0.2074, 0.4197, 0.308], ["Sc", 0.1898, 0.8835, 0.0907], ["O", 0.0672, 0.9544, 0.4631], ["O", 0.0542, 0.6806, 0.8352], ["Sc", 0.2958, 0.3438, 0.6647], ["O", 0.693, 0.4241, 0.5986], ["O", 0.0451, 0.4975, 0.9853], ["O", 0.6192, 0.0995, 0.242], ["O", 0.2589, 0.7541, 0.6988], ["O", 0.2101, 0.0661, 0.0855]]}, "structure_after_r2scan": {"lattice_angstrom": [[11.629, -0.019, -0.052], [-0.019, 11.337, 0.016], [-0.052, 0.016, 11.437]], "sites_fractional": [["O", 0.56, 0.4569, 0.035], ["Pr", 0.6108, 0.2565, 0.0998], ["Pr", 0.9164, 0.7988, 0.0876], ["O", 0.6417, 0.1855, 0.5294], ["Pr", 0.0574, 0.3388, 0.427], ["O", 0.9836, 0.4455, 0.7514], ["Sc", 0.8582, 0.3926, 0.6426], ["Pr", 0.1076, 0.586, 0.6467], ["O", 0.8352, 0.3854, 0.9392], ["Sc", 0.695, 0.8758, 0.4322], ["Pr", 0.5769, 0.2771, 0.7113], ["O", 0.3131, 0.1988, 0.3398], ["O", 0.2861, 0.8647, 0.9475], ["O", 0.2308, 0.4977, 0.7864], ["O", 0.5045, 0.9579, 0.9939], ["Pr", 0.6451, 0.6044, 0.9123], ["O", 0.7862, 0.6267, 0.7524], ["O", 0.0028, 0.1636, 0.8545], ["Pr", 0.4625, 0.8884, 0.644], ["O", 0.5943, 0.7612, 0.3201], ["O", 0.7177, 0.5512, 0.3765], ["Pr", 0.6554, 0.6251, 0.5741], ["O", 0.8435, 0.7526, 0.4825], ["O", 0.4977, 0.0603, 0.7495], ["O", 0.8226, 0.0026, 0.4558], ["O", 0.2743, 0.8613, 0.2467], ["O", 0.6599, 0.1797, 0.9116], ["O", 0.3715, 0.6236, 0.9084], ["O", 0.4653, 0.676, 0.5751], ["Pr", 0.6221, 0.8992, 0.1547], ["Sc", 0.0388, 0.0908, 0.02], ["Sc", 0.9447, 0.8686, 0.3691], ["O", 0.3288, 0.2802, 0.8259], ["O", 0.0505, 0.8654, 0.6781], ["O", 0.7794, 0.2986, 0.2248], ["O", 0.1577, 0.7014, 0.4618], ["Sc", 0.9213, 0.5551, 0.8826], ["O", 0.5336, 0.9405, 0.4508], ["Pr", 0.4024, 0.7803, 0.3829], ["Sc", 0.7898, 0.1214, 0.5837], ["O", 0.5364, 0.3607, 0.3008], ["O", 0.7879, 0.2478, 0.7201], ["O", 0.8237, 0.6282, 0.0099], ["Sc", 0.4074, 0.4186, 0.9375], ["Pr", 0.5678, 0.5726, 0.2188], ["O", 0.2079, 0.0159, 0.7752], ["Sc", 0.8864, 0.5991, 0.3847], ["Pr", 0.1836, 0.0365, 0.3243], ["Pr", 0.3588, 0.0815, 0.9115], ["O", 0.9471, 0.5051, 0.5246], ["Pr", 0.8546, 0.1029, 0.2582], ["Sc", 0.193, 0.5948, 0.9551], ["O", 0.9784, 0.4827, 0.29], ["Pr", 0.3706, 0.4178, 0.4068], ["O", 0.0521, 0.9131, 0.9683], ["O", 0.6681, 0.8397, 0.6096], ["Sc", 0.1767, 0.8459, 0.5543], ["Sc", 0.3746, 0.6005, 0.7212], ["O", 0.9701, 0.7181, 0.2807], ["O", 0.8319, 0.0105, 0.7238], ["O", 0.1418, 0.2663, 0.6184], ["O", 0.7547, 0.8887, 0.0064], ["Sc", 0.1524, 0.8477, 0.8259], ["Pr", 0.9381, 0.3733, 0.121], ["O", 0.2846, 0.4951, 0.5765], ["O", 0.0211, 0.9546, 0.2119], ["Pr", 0.7084, 0.3481, 0.4039], ["O", 0.3884, 0.5945, 0.2973], ["Pr", 0.1539, 0.6187, 0.269], ["Pr", 0.6585, 0.977, 0.8545], ["Sc", 0.8308, 0.2197, 0.8901], ["Pr", 0.8601, 0.8121, 0.6824], ["Pr", 0.4899, 0.1304, 0.4054], ["Pr", 0.1192, 0.3396, 0.8673], ["O", 0.878, 0.1463, 0.0574], ["O", 0.0357, 0.198, 0.2903], ["O", 0.7983, 0.8906, 0.2614], ["O", 0.8807, 0.2586, 0.5097], ["Pr", 0.2565, 0.2776, 0.1538], ["O", 0.498, 0.4718, 0.7759], ["O", 0.4195, 0.2501, 0.0378], ["Sc", 0.4402, 0.7838, 0.9542], ["O", 0.2666, 0.4462, 0.029], ["O", 0.5429, 0.7793, 0.8164], ["O", 0.5543, 0.7149, 0.069], ["O", 0.1454, 0.7066, 0.086], ["Pr", 0.0538, 0.0816, 0.6774], ["O", 0.4252, 0.2844, 0.5653], ["O", 0.0891, 0.2613, 0.0501], ["O", 0.3097, 0.9365, 0.4967], ["O", 0.2036, 0.4196, 0.3045], ["Sc", 0.1911, 0.8828, 0.0921], ["O", 0.0655, 0.9603, 0.4669], ["O", 0.0573, 0.6789, 0.8348], ["Sc", 0.2943, 0.3366, 0.6633], ["O", 0.6919, 0.4276, 0.6008], ["O", 0.0476, 0.4952, 0.9864], ["O", 0.6184, 0.0969, 0.2419], ["O", 0.2638, 0.7557, 0.6987], ["O", 0.2139, 0.067, 0.0905]]}, "run_times": ["r²SCAN and HSE06 on the channel's crystal in our DFT code (8 atoms): 8 s on 16 vCPUs (Intel Xeon).", "melt, quench and vibrations of the glass with PET-MAD, 6 runs (100 atoms): 1,997 to 2,659 s each on 4 vCPUs (AMD EPYC).", "r²SCAN relaxation of the glass in our DFT code, 6 runs (100 atoms): 139 to 370 s each on 16 vCPUs (AMD EPYC, Intel Xeon).", "levels of the glass in our DFT code, once with HSE06 and twice with dielectric-dependent PBE0, 6 runs (100 atoms): 253 to 613 s each on 16 vCPUs (AMD EPYC, Intel Xeon).", "melt and quench of the insulator on the channel with PET-MAD, 10 runs (275 atoms): 753 to 2,387 s each on 16 vCPUs (AMD EPYC, Intel Xeon).", "r²SCAN relaxation of the stack in our DFT code, 10 runs (371 atoms): 237 to 922 s each on 16 vCPUs (AMD EPYC, Intel Xeon)."]}